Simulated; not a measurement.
{"formula": "SrGaWO5", "space_group": "C2/c", "property": "effective masses", "method": {"name": "r²SCAN+U without spin–orbit coupling or phonons, as the bare bands' conductivity masses, averaged over each edge's carriers at 300 K", "program": "The DFT code and BoltzTraP2 26.3.1", "known_error": "We have no test on magnets, whose masses depend strongly on the functional and the U."}, "notes": ["A carrier's mass is the harmonic mean over directions.", "The distance to the next band is the least at one k-point, among the states within 0.1 eV of the edge.", "Spin–orbit coupling on its heavy atoms can change the masses markedly.", "The moments are held in their order, which a real crystal may have lost at 300 K. Another order, even of nearly the same energy, can halve or double a heavy mass.", "These masses can depend strongly on the U, and with the same U two codes differed by a quarter in one of our tests. Real carriers in such a crystal may hop as small polarons, which are left out.", "The remaining notes are on the crystal's structure and ground state.", "The gap in r²SCAN+U may be too narrow, but a U on Mo or W can also open a gap in a crystal that is really a metal.", "The magnetic orders were compared without spin–orbit coupling, which is strong on W, and can change which is lowest.", "r²SCAN+U can choose the wrong magnetic order, or give one to a crystal that really has none.", "A U can give moments to a compound with one d electron that really has none, as it does the metal SrVO₃, and VO₂, whose ions really pair."], "caution": "Some of these results are doubtful; see the notes after them.", "structure": {"cell": {"a": 6.904, "b": 9.228, "c": 7.52, "beta": 114.71}, "sites": [["Sr", "4e", 0, 0.3258, 0.25], ["Ga", "4e", 0, 0.6898, 0.25], ["W", "4a", 0, 0, 0], ["O", "4e", 0, 0.0573, 0.25], ["O", "8f", 0.0937, 0.2046, 0.5949], ["O", "8f", 0.2046, 0.4408, 0.9053]], "relaxed_in": "r²SCAN+U (U = 3 eV on W)", "starting_structure": "a calculated one from the Alexandria database"}, "values": {"electron_mass_mₑ": 2.5, "electron_masses_by_direction_mₑ": {"at 6° from c": 1.6, "at 6° from the normal to the bc plane": 3.2, "along b": 4.3}, "electron_density_of_states_mass_mₑ": 3.7, "effective_density_of_conduction_states_at_300_K_per_cm3": 1.8e+20, "distance_to_the_next_conduction_band_of_its_spin_eV": 0.03, "hole_mass_mₑ": 2.4, "hole_masses_by_direction_mₑ": {"along c": 0.87, "along b": 25, "normal to the bc plane": 32}, "hole_density_of_states_mass_mₑ": 7.7, "effective_density_of_valence_states_at_300_K_per_cm3": 5.4e+20, "distance_to_the_next_valence_band_of_its_spin_eV": 0.0}, "ground_state": {"method": "r²SCAN+U", "program": "dft", "energy_above_hull_meV_per_atom": 64, "magnetic_order": "antiferromagnetic"}, "notes_on_the_results": {"notes": ["The magnetic cell is twice as large as the crystal's primitive cell. That folds the bands, so the next band can be the same one, brought from another wavevector.", "A check of the slopes at some points suggests that the interpolation makes the holes about 13% too heavy.", "The remaining notes are on the crystal's structure and ground state.", "The lowest calculated mixture of competing phases rests on the fitted energy of W, with which that metal's compounds are usually off by 0.1 eV for each of its atoms, and seldom by over 0.3. Alloys and other metal-rich compounds of W are left out in r²SCAN+U, and one of them might lower the mixture."]}, "run_times": {"this_property": ["r²SCAN+U single point with band energies, 7 runs (32 atoms, 90 k-points, spin-polarised): from 35 s (bands at 1 k-point) to 3.0 min (bands at 320 k-points) on 16 vCPUs (AMD EPYC), summing to 13 min.", "BoltzTraP2, band interpolation and Boltzmann transport (32 atoms, 12 bands, 814 irreducible k-points): 43 s on 4 vCPUs (AMD EPYC).", "Together these used 3.6 vCPU-hours."]}}